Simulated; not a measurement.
{"case": "F as an interstitial at the interface of Si₀.₇₅Ge₀.₂₅ on Si(001)", "method": "The results below are calculated by density functional theory, and not measured. Each follows the name of its functional. The learned potential PET-MAD relaxed 188 starting structures. From its lowest, the roomiest holes and displacements of the best, r²SCAN in our DFT code (PAW, 500 eV, Gaussian smearing of 0.1 eV) relaxed 35 to 0.02 eV/Å on a shifted 3×3 k-mesh, and gave the listed sites' values on 7×7. The cell keeps the clean superlattice's size. HSE06, also in our DFT code, ran on the whole cell at r²SCAN's structures. Its value is its difference from r²SCAN on 3×3, added to r²SCAN's. Taking that on 2×2 instead moves the energies and shifts that are given by up to 0.01 eV. Band edges are the bulk crystal's in the same functional, placed in the cell by the potential at its atoms. For the lower density, only each region's lowest site, and any undistorted rival of a distorted one, were relaxed again by r²SCAN in a wider cell, with spin where they had it and values on 4×4. The meshes leave a change of under about 0.03 eV between the densities unresolved. A site has spin only where a moment is given. Nothing has spin–orbit coupling.", "check_against_measurements": "Eight partition energies, of B, P and As between Si or Ge and SiGe and of Be and Zn at junctions on GaAs and InP, were compared with values worked out from measured concentrations, after scaling to the measured alloy where that differed. r²SCAN had the preferred side right in all eight and missed them by 0.05 eV (root mean square), and HSE06 by 0.07 eV, against 0.12 eV for guessing no preference. Arsenic was tested only against Ge, and the values on Si are means over two ordered alloys, of which that with 25% Ge gave P no preference. No measurement tested the segregation energies to the interface itself, the shifts, the offsets, any interstitial, any other dopant or host, or any other sort of junction.", "numerical_checks": "In 13 cases at such junctions, r²SCAN single points in VASP came within 0.02 eV of our DFT code's for one segregation energy each and any shift, and a finer k-mesh moved those by up to 0.02 eV. A longer search found no lower site for that energy. In eight more, with Li, Na, Cu, Br, Tl, Pb, Sc and Cd, r²SCAN in VASP came within 0.03 eV.", "limits": "This is one ordered interface at 0 K, with one dopant atom in each cell. It has no steps, dislocations, vacancies, clusters or second phases, which can dominate a real sample, and nothing tests whether so much of the dopant would dissolve.", "interface": "Calculated figures here are r²SCAN's, unless another method is named. The cell is a coherent (001) superlattice of 27 Å of Si and 28 Å of Si₀.₇₅Ge₀.₂₅, in the diamond structure, at r²SCAN's lattice constant of Si (a = 5.444 Å). The Si₀.₇₅Ge₀.₂₅ is compressed by 0.9% in the plane. The Si₀.₇₅Ge₀.₂₅ is an ordered stand-in for the random alloy, in which every atom has one Ge and three Si neighbours. Its planes come in pairs, alternately of pure Si and half Ge, and it ends at both faces in one plane of pure Si. The atoms and the period were relaxed in r²SCAN from the ideal lattice's sites. No intermixed or stepped interface was tried, and there are no dislocations.", "definitions": "The segregation energy is that of the cell with F on the lowest site found at the interface, less that with it on the lowest found in one side's interior, both as an interstitial. It is negative where the dopant prefers the interface, which reaches from about 2.7 Å under the boundary to 2.8 Å over it. The boundary is the height at which Si, below, meets Si₀.₇₅Ge₀.₂₅. The energies in sites count from that lowest site at the interface. Every cell is neutral and has one dopant, so in an interior too the dopants form a sheet. Its carriers can pass to the other side, 1 to 2 nm away, so that reference isn't a bulk crystal's at a set Fermi level. The shift is the rise that the dopant gives to the bands of Si₀.₇₅Ge₀.₂₅ against those of Si, from the electrostatic potential at each side's deep atoms, followed along its slope to the boundary. Only one of the cell's two interfaces is doped. An offset is the edge of Si₀.₇₅Ge₀.₂₅ less that of Si. F was also tried in place of Ge or Si, with DFT only where the potential put that near the lowest. Sites that replace different atoms are compared at the chemical potentials that the crystals Si and Si₃Ge set.", "warnings": ["The alloy is one ordered arrangement. In r²SCAN two such alloys on Si departed from a steady trend with Ge by about 0.1 eV in the conduction offset and 0.06 eV in donors' energies, so smaller values needn't have a random alloy's sign."], "dopant_density_in_1e14_per_cm2": 1.69, "segregation_energy_eV": {"from the interior of Si": {"r2SCAN": -0.04, "HSE06": -0.04}, "from the interior of Si₀.₇₅Ge₀.₂₅": {"r2SCAN": 0.0, "HSE06": 0.0}}, "band_offset_shift_eV": {"r2SCAN": null, "HSE06": null}, "lowest_site_at_the_interface": {"relaxed_in": "r2SCAN", "place": "the interface", "sort": "as an interstitial", "height_over_the_boundary_A": -2.4, "neighbours": "2 Si at 1.76 to 1.78 Å"}, "partition_energy_eV": {"inside Si₀.₇₅Ge₀.₂₅ less inside Si": {"r2SCAN": -0.04, "HSE06": -0.04}}, "band_offsets_eV": {"r2SCAN": {"clean": {"valence": 0.17, "conduction": -0.06}}, "HSE06": {"clean": {"valence": 0.2, "conduction": -0.05}}}, "at_a_lower_density_in_r2SCAN": {"dopant_density_in_1e14_per_cm2": 0.84, "segregation_energy_eV": {"from the interior of Si": -0.03, "from the interior of Si₀.₇₅Ge₀.₂₅": 0.01}, "band_offset_shift_eV": null, "neighbours_at_the_interface": "2 Si at 1.76 to 1.77 Å"}, "sites": [{"relaxed_in": "r2SCAN", "place": "the interior of Si", "sort": "as an interstitial", "height_over_the_boundary_A": -15.3, "neighbours": "2 Si at 1.75 to 1.78 Å", "counts_as_the_interface": false, "energy_eV": {"r2SCAN": 0.04, "HSE06": 0.04}}, {"relaxed_in": "r2SCAN", "place": "the interface", "sort": "as an interstitial", "height_over_the_boundary_A": -2.4, "neighbours": "2 Si at 1.76 to 1.78 Å", "counts_as_the_interface": true, "energy_eV": {"r2SCAN": 0.0, "HSE06": 0.0}, "band_offset_shift_eV": {"r2SCAN": null, "HSE06": null}}, {"relaxed_in": "r2SCAN", "place": "the interface", "sort": "as an interstitial", "height_over_the_boundary_A": -1.6, "neighbours": "2 Si at 1.75 to 1.78 Å", "counts_as_the_interface": true, "energy_eV": {"r2SCAN": 0.03}, "band_offset_shift_eV": {"r2SCAN": null}}, {"relaxed_in": "r2SCAN", "place": "the interface", "sort": "as an interstitial", "height_over_the_boundary_A": 0.3, "neighbours": "2 Si at 1.75 to 1.78 Å", "counts_as_the_interface": true, "energy_eV": {"r2SCAN": 0.05}, "band_offset_shift_eV": {"r2SCAN": null}}, {"relaxed_in": "r2SCAN", "place": "the interface", "sort": "as an interstitial", "height_over_the_boundary_A": 1.7, "neighbours": "2 Si at 1.75 to 1.79 Å", "counts_as_the_interface": true, "energy_eV": {"r2SCAN": 0.01, "HSE06": 0.02}, "band_offset_shift_eV": {"r2SCAN": null, "HSE06": null}}, {"relaxed_in": "r2SCAN", "place": "the interior of Si₀.₇₅Ge₀.₂₅", "sort": "as an interstitial", "height_over_the_boundary_A": 10.7, "neighbours": "2 Si at 1.75 to 1.77 Å", "counts_as_the_interface": false, "energy_eV": {"r2SCAN": 0.07}}, {"relaxed_in": "r2SCAN", "place": "the interior of Si₀.₇₅Ge₀.₂₅", "sort": "as an interstitial", "height_over_the_boundary_A": 12.8, "neighbours": "2 Si at 1.75 to 1.79 Å", "counts_as_the_interface": false, "energy_eV": {"r2SCAN": 0.0, "HSE06": 0.0}}], "change_in_an_electrons_potential_energy": {"about": "In r²SCAN, with the dopant on that lowest site: the median over the other atoms in slices of 4 Å, against the deep atoms of Si.", "height_over_the_boundary_A": [-26, -22, -18, -14, -10, -6, -2, 2, 6, 10, 15, 18, 21, 26], "eV": [0.08, 0.07, 0.05, 0.02, -0.04, -0.19, -0.26, -0.14, -0.03, 0.03, 0.05, 0.07, 0.07, 0.08]}, "why_null": ["For r²SCAN's shift, HSE06's shift, the lower density's shift and a shift in sites: the doped cell has a partly filled band or bent bands, so that the shift depends on where it's read."], "structures": {"about": "Cartesian positions in Å, both relaxed in r²SCAN. The doped one has the lowest site at the interface, and began from PET-MAD's relaxed structure. Atoms count from 1.", "cell": [[7.6995, 0.0, 0.0], [0.0, 7.6995, 0.0], [0.0, 0.0, 54.8742]], "boundary_z": 27.24, "clean": ["Si 3.846 1.933 0.700", "Si -0.004 5.783 0.701", "Si 3.846 5.768 0.700", "Si -0.004 1.918 0.701", "Si 0.004 0.001 2.069", "Si 3.854 3.850 2.068", "Si 3.840 0.001 2.056", "Si -0.010 3.850 2.056", "Si 1.925 0.001 3.429", "Si 5.775 3.850 3.429", "Si 5.769 0.001 3.417", "Si 1.920 3.850 3.417", "Si 1.923 1.928 4.784", "Si 5.772 5.778 4.784", "Si 1.923 5.772 4.784", "Si 5.773 1.923 4.784", "Si 3.848 1.926 6.145", "Si -0.002 5.776 6.145", "Si 3.848 5.774 6.145", "Si -0.002 1.924 6.145", "Si -0.001 0.000 7.507", "Si 3.849 3.850 7.507", "Si 3.847 0.000 7.505", "Si -0.003 3.850 7.505", "Si 1.924 0.000 8.868", "Si 5.773 3.850 8.868", "Si 5.773 0.000 8.866", "Si 1.923 3.850 8.866", "Si 1.923 1.925 10.228", "Si 5.774 5.775 10.228", "Si 1.924 5.774 10.228", "Si 5.773 1.925 10.228", "Si 3.849 1.925 11.589", "Si -0.001 5.775 11.589", "Si 3.849 5.774 11.589", "Si -0.001 1.925 11.589", "Si -0.001 0.000 12.950", "Si 3.849 3.850 12.950", "Si 3.849 0.000 12.950", "Si -0.001 3.850 12.950", "Si 1.924 0.000 14.311", "Si 5.774 3.850 14.311", "Si 5.774 0.000 14.311", "Si 1.924 3.850 14.311", "Si 1.925 1.925 15.672", "Si 5.774 5.775 15.672", "Si 1.924 5.775 15.672", "Si 5.774 1.925 15.671", "Si 3.850 1.925 17.033", "Si 0.000 5.774 17.033", "Si 3.849 5.775 17.033", "Si 0.000 1.926 17.032", "Si 0.000 0.000 18.393", "Si 3.849 3.850 18.392", "Si 3.850 0.000 18.395", "Si 0.001 3.850 18.394", "Si 1.924 0.001 19.754", "Si 5.774 3.850 19.753", "Si 5.776 0.000 19.755", "Si 1.926 3.850 19.755", "Si 1.926 1.924 21.116", "Si 5.776 5.774 21.115", "Si 1.926 5.776 21.115", "Si 5.775 1.927 21.115", "Si 3.851 1.923 22.476", "Si 0.001 5.772 22.476", "Si 3.851 5.778 22.476", "Si 0.001 1.928 22.476", "Si -0.001 0.001 23.831", "Si 3.849 3.851 23.831", "Si 3.854 0.001 23.844", "Si 0.005 3.851 23.844", "Si 1.919 0.001 25.192", "Si 5.769 3.850 25.192", "Si 5.784 0.001 25.205", "Si 1.934 3.850 25.205", "Si 1.928 1.918 26.560", "Si 5.777 5.768 26.560", "Si 1.928 5.782 26.560", "Si 5.777 1.933 26.560", "Si 3.853 1.898 27.918", "Si 0.003 5.748 27.918", "Si 3.853 5.802 27.918", "Si 0.003 1.952 27.918", "Ge -0.027 0.001 29.292", "Ge 3.822 3.850 29.292", "Si 3.879 0.001 29.307", "Si 0.029 3.850 29.307", "Ge 1.944 0.000 30.704", "Ge 5.794 3.849 30.704", "Si 5.760 0.000 30.717", "Si 1.910 3.850 30.717", "Si 1.927 1.941 32.093", "Si 5.776 5.791 32.093", "Si 1.927 5.758 32.093", "Si 5.776 1.908 32.093", "Si 3.851 1.904 33.449", "Si 0.002 5.754 33.448", "Si 3.851 5.795 33.448", "Si 0.002 1.945 33.448", "Ge -0.022 0.000 34.829", "Ge 3.828 3.850 34.829", "Si 3.871 0.000 34.832", "Si 0.022 3.849 34.832", "Ge 1.947 -0.001 36.241", "Ge 5.796 3.849 36.241", "Si 5.756 -0.001 36.242", "Si 1.907 3.849 36.242", "Si 1.925 1.943 37.624", "Si 5.775 5.793 37.624", "Si 1.925 5.755 37.624", "Si 5.775 1.905 37.624", "Si 3.850 1.905 38.979", "Si 0.000 5.754 38.980", "Si 3.850 5.794 38.980", "Si 0.000 1.944 38.980", "Ge -0.022 0.000 40.361", "Ge 3.828 3.849 40.361", "Si 3.869 0.000 40.362", "Si 0.018 3.849 40.363", "Ge 1.946 0.000 41.774", "Ge 5.795 3.850 41.773", "Si 5.754 -0.001 41.772", "Si 1.904 3.850 41.772", "Si 1.923 1.944 43.155", "Si 5.773 5.794 43.155", "Si 1.923 5.755 43.155", "Si 5.773 1.905 43.155", "Si 3.848 1.905 44.511", "Si -0.002 5.756 44.510", "Si 3.848 5.793 44.510", "Si -0.002 1.943 44.511", "Ge -0.023 -0.001 45.893", "Ge 3.827 3.850 45.893", "Si 3.866 -0.001 45.892", "Si 0.017 3.850 45.892", "Ge 1.945 0.000 47.306", "Ge 5.795 3.850 47.306", "Si 5.752 0.000 47.302", "Si 1.901 3.849 47.302", "Si 1.922 1.945 48.687", "Si 5.772 5.795 48.686", "Si 1.922 5.754 48.686", "Si 5.772 1.904 48.686", "Si 3.847 1.909 50.042", "Si -0.003 5.758 50.042", "Si 3.847 5.791 50.042", "Si -0.003 1.941 50.041", "Ge -0.020 0.000 51.430", "Ge 3.830 3.850 51.430", "Si 3.864 0.000 51.417", "Si 0.014 3.850 51.418", "Ge 1.952 0.001 52.843", "Ge 5.801 3.850 52.842", "Si 5.745 0.000 52.828", "Si 1.895 3.850 52.828", "Si 1.921 1.952 54.216", "Si 5.771 5.802 54.217", "Si 1.921 5.748 54.217", "Si 5.771 1.899 54.217"], "doped": ["Si 3.779 1.927 0.560", "Si -0.071 5.777 0.560", "Si 3.779 5.762 0.560", "Si -0.071 1.912 0.560", "Si -0.066 -0.005 1.925", "Si 3.783 3.844 1.925", "Si 3.769 -0.005 1.912", "Si -0.081 3.844 1.912", "Si 1.853 -0.005 3.282", "Si 5.703 3.844 3.283", "Si 5.697 -0.005 3.269", "Si 1.847 3.844 3.270", "Si 1.847 1.922 4.633", "Si 5.697 5.772 4.633", "Si 1.847 5.766 4.633", "Si 5.697 1.916 4.633", "Si 3.771 1.920 5.991", "Si -0.079 5.770 5.991", "Si 3.771 5.768 5.991", "Si -0.079 1.918 5.991", "Si -0.081 -0.006 7.350", "Si 3.769 3.844 7.349", "Si 3.767 -0.006 7.348", "Si -0.084 3.844 7.347", "Si 1.842 -0.006 8.707", "Si 5.692 3.844 8.706", "Si 5.691 -0.006 8.706", "Si 1.841 3.844 8.704", "Si 1.838 1.920 10.063", "Si 5.688 5.768 10.064", "Si 1.838 5.767 10.063", "Si 5.688 1.919 10.064", "Si 3.762 1.920 11.420", "Si -0.087 5.767 11.422", "Si 3.762 5.767 11.420", "Si -0.087 1.919 11.422", "Si -0.091 -0.006 12.777", "Si 3.759 3.843 12.781", "Si 3.757 -0.006 12.774", "Si -0.090 3.843 12.781", "Si 1.833 -0.007 14.134", "Si 5.683 3.843 14.138", "Si 5.680 -0.007 14.129", "Si 1.834 3.843 14.140", "Si 1.830 1.915 15.495", "Si 5.676 5.773 15.491", "Si 1.830 5.771 15.495", "Si 5.676 1.913 15.491", "Si 3.754 1.914 16.854", "Si -0.100 5.775 16.848", "Si 3.754 5.772 16.854", "Si -0.100 1.911 16.848", "Si -0.098 -0.007 18.218", "Si 3.745 3.843 18.202", "Si 3.753 -0.007 18.219", "Si -0.119 3.843 18.186", "Si 1.827 -0.007 19.581", "Si 5.667 3.843 19.563", "Si 5.679 -0.007 19.581", "Si 1.800 3.843 19.532", "Si 1.795 1.939 20.916", "Si 5.673 5.759 20.934", "Si 1.795 5.747 20.916", "Si 5.673 1.926 20.934", "Si 3.732 1.980 22.261", "Si -0.109 5.740 22.307", "Si 3.732 5.705 22.261", "Si -0.109 1.946 22.307", "Si -0.172 -0.007 23.615", "Si 3.777 3.843 23.713", "Si 3.301 -0.007 23.396", "Si -0.064 3.843 23.703", "Si 1.654 -0.007 25.064", "Si 5.727 3.843 25.074", "Si 6.100 -0.006 25.415", "Si 1.863 3.843 25.077", "Si 1.889 1.912 26.433", "Si 5.823 5.677 26.560", "Si 1.888 5.774 26.433", "Si 5.822 2.010 26.561", "Si 3.826 1.883 27.803", "Si 0.044 5.704 27.892", "Si 3.826 5.805 27.803", "Si 0.044 1.983 27.892", "Ge -0.042 -0.006 29.213", "Ge 3.783 3.844 29.182", "Si 3.852 -0.006 29.207", "Si 0.047 3.843 29.306", "Ge 1.930 -0.006 30.625", "Ge 5.756 3.844 30.617", "Si 5.731 -0.006 30.624", "Si 1.923 3.844 30.683", "Si 1.915 1.925 32.026", "Si 5.744 5.787 32.002", "Si 1.914 5.763 32.026", "Si 5.744 1.901 32.002", "Si 3.834 1.891 33.375", "Si -0.028 5.749 33.355", "Si 3.834 5.797 33.375", "Si -0.028 1.939 33.355", "Ge -0.057 -0.006 34.738", "Ge 3.801 3.844 34.743", "Si 3.848 -0.006 34.760", "Si -0.010 3.844 34.737", "Ge 1.912 -0.006 36.150", "Ge 5.768 3.844 36.151", "Si 5.731 -0.005 36.161", "Si 1.874 3.844 36.147", "Si 1.889 1.939 37.528", "Si 5.743 5.786 37.533", "Si 1.889 5.749 37.528", "Si 5.743 1.903 37.533", "Si 3.813 1.901 38.880", "Si -0.034 5.748 38.884", "Si 3.813 5.788 38.880", "Si -0.034 1.940 38.884", "Ge -0.061 -0.006 40.261", "Ge 3.787 3.844 40.260", "Si 3.829 -0.005 40.259", "Si -0.019 3.844 40.264", "Ge 1.906 -0.005 41.669", "Ge 5.754 3.844 41.669", "Si 5.713 -0.005 41.667", "Si 1.865 3.844 41.670", "Si 1.880 1.939 43.048", "Si 5.729 5.789 43.047", "Si 1.880 5.750 43.048", "Si 5.729 1.900 43.046", "Si 3.803 1.900 44.400", "Si -0.047 5.751 44.399", "Si 3.803 5.788 44.400", "Si -0.047 1.938 44.399", "Ge -0.072 -0.005 45.778", "Ge 3.778 3.844 45.779", "Si 3.818 -0.005 45.778", "Si -0.033 3.844 45.776", "Ge 1.895 -0.005 47.187", "Ge 5.745 3.844 47.187", "Si 5.701 -0.005 47.184", "Si 1.851 3.844 47.183", "Si 1.867 1.940 48.564", "Si 5.717 5.790 48.564", "Si 1.867 5.749 48.564", "Si 5.717 1.899 48.564", "Si 3.791 1.904 49.916", "Si -0.059 5.753 49.916", "Si 3.791 5.785 49.916", "Si -0.059 1.935 49.916", "Ge -0.081 -0.005 51.301", "Ge 3.769 3.845 51.301", "Si 3.803 -0.005 51.288", "Si -0.047 3.844 51.288", "Ge 1.890 -0.005 52.710", "Ge 5.740 3.844 52.710", "Si 5.683 -0.005 52.695", "Si 1.833 3.844 52.695", "Si 1.855 1.946 54.080", "Si 5.705 5.796 54.080", "Si 1.855 5.743 54.080", "Si 5.705 1.893 54.080", "F 4.480 -0.006 24.723"]}, "run_times": ["r²SCAN relaxation in our DFT code, 40 runs (160 to 321 atoms): 84 to 594 s each on 16 vCPUs (AMD EPYC).", "search of the dopant's sites with the learned potential PET-MAD (160 atoms): 353 s on 16 vCPUs (Intel Xeon).", "r²SCAN single point in our DFT code, 25 runs (160 to 161 atoms): 25 to 419 s each on 16 vCPUs (AMD EPYC).", "run in our DFT code that needed a larger machine (160 atoms): 154 s on 16 vCPUs (AMD EPYC).", "HSE06 single point in our DFT code (160 atoms): 221 s on 60 vCPUs (Intel Xeon).", "HSE06 single point in our DFT code, 4 runs (161 atoms): 157 to 241 s each on 32 vCPUs (AMD EPYC).", "HSE06 single point in our DFT code, 5 runs (160 to 161 atoms): 110 to 165 s each on 16 vCPUs (AMD EPYC).", "r²SCAN single point in our DFT code (320 atoms): 322 s on 60 vCPUs (Intel Xeon).", "r²SCAN single point in our DFT code, 3 runs (321 atoms): 319 to 365 s each on 32 vCPUs (AMD EPYC).", "r²SCAN band edges of a bulk crystal in our DFT code, 4 runs (2 to 8 atoms): 4 to 18 s each on 16 vCPUs (AMD EPYC).", "HSE06 band edges of a bulk crystal in our DFT code, 2 runs (2 to 8 atoms): 6 to 17 s each on 16 vCPUs (AMD EPYC)."]}